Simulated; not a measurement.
{"formula": "AgMg2InS4", "space_group": "I-42m", "property": "Seebeck coefficient against doping and temperature", "of": {"carriers": "holes"}, "method": {"name": "Boltzmann equation at a constant relaxation time, on r²SCAN's bands with spin–orbit coupling", "program": "The DFT code and BoltzTraP2 26.3.1"}, "notes": ["BoltzTraP2 interpolated the bands from 131 k-points that symmetry leaves distinct, and misses further points near the edges by about 1 meV.", "Each mass is that of one parabolic band with as many holes and the same conductivity or Seebeck coefficient.", "The values without an axis are for grains of all orientations side by side.", "While one sign of carrier conducts, the coefficient depends on how the relaxation time changes with energy, and not on its length. The second set of values has scattering in proportion to the density of states, which in doped crystals missed measurements by more, nearly always falling short, and sometimes had the wrong sign.", "Doping only moves the Fermi level in the static crystal's bands, which is crude at 10²¹ per cm³. Phonon drag and polarons are left out, and whether the crystal can be so doped or so heated isn't calculated.", "The remaining notes are on the crystal's structure and ground state.", "r²SCAN puts Cu's and Ag's filled d levels too high, so such a compound's gap is typically 0.6 to 1.1 eV too narrow, and can close."], "caution": "Some of these results are doubtful; see the notes after them.", "structure": {"cell": {"a": 5.797, "c": 11.238}, "sites": [["Ag", "2a", 0, 0, 0], ["Mg", "4d", 0, 0.5, 0.25], ["In", "2b", 0, 0, 0.5], ["S", "8i", 0.2429, 0.2429, 0.3698]], "relaxed_in": "r²SCAN", "starting_structure": "a calculated one from the Alexandria database"}, "values": {"net_doping_per_cm3": [1e+18, 1e+19, 1e+20, 1e+21], "seebeck_coefficient_microvolt_per_K": {"300 K": [685, 488, 297, 140], "600 K": [792, 594, 397, 207], "900 K": [834, 636, 438, 241]}, "seebeck_coefficient_with_scattering_by_density_of_states_microvolt_per_K": {"300 K": [570, 373, 188, 49], "600 K": [703, 505, 309, 133], "900 K": [778, 580, 383, 196]}, "seebeck_coefficient_by_axis_microvolt_per_K": {"a": {"300 K": [686, 488, 297, 140], "600 K": [794, 595, 398, 208], "900 K": [835, 637, 439, 243]}, "c": {"300 K": [683, 486, 295, 138], "600 K": [788, 590, 392, 202], "900 K": [828, 630, 431, 235]}}, "conductivity_over_relaxation_time_1e18_per_ohm_m_s": {"300 K": [0.017, 0.17, 1.7, 14], "600 K": [0.011, 0.11, 1.1, 9.9], "900 K": [0.0082, 0.082, 0.81, 7.6]}, "conductivity_over_relaxation_time_by_axis_1e18_per_ohm_m_s": {"a": {"300 K": [0.021, 0.21, 2.1, 17], "600 K": [0.014, 0.14, 1.4, 12], "900 K": [0.01, 0.1, 1.0, 9.4]}, "c": {"300 K": [0.0099, 0.098, 0.95, 7.8], "600 K": [0.0062, 0.062, 0.61, 5.4], "900 K": [0.0044, 0.044, 0.44, 4.1]}}, "fermi_level_below_the_valence_band_top_eV": {"300 K": [-0.13, -0.07, -0.01, 0.07], "600 K": [-0.34, -0.23, -0.11, 0.02], "900 K": [-0.58, -0.4, -0.23, -0.04]}, "conductivity_mass_in_electron_masses": {"300 K": [1.6, 1.6, 1.7, 2.0], "600 K": [2.5, 2.5, 2.6, 2.8], "900 K": [3.4, 3.4, 3.5, 3.7]}, "seebeck_mass_in_electron_masses": {"300 K": [4.4, 4.4, 4.6, 5.5], "600 K": [5.1, 5.1, 5.1, 5.1], "900 K": [4.7, 4.7, 4.6, 4.5]}, "highest_power_factor_over_relaxation_time_1e10_W_per_m_K2_s": {"300 K": 27, "600 K": 43, "900 K": 44}, "doping_at_that_power_factor_per_cm3": {"300 K": 1e+21, "600 K": 1e+21, "900 K": 1e+21}, "seebeck_coefficient_at_that_power_factor_microvolt_per_K": {"300 K": 140, "600 K": 207, "900 K": 241}, "gap_of_these_bands_eV": 2.2}, "ground_state": {"method": "r²SCAN", "program": "dft", "energy_above_hull_meV_per_atom": 15, "magnetic_order": "none"}, "notes_on_the_results": {"notes": ["The bands have a gap of 2.20 eV, against a gap of 2.22 eV without spin–orbit coupling.", "Within 0.3 eV of their top, the valence bands have maxima at Γ (one valley), at Γ (one valley, 0.02 eV lower), at Γ (one valley, 0.12 eV lower), at the zone-boundary point k = (0.5, 0.5, 0) (2 valleys, 0.17 eV lower) and further off at other points. Here k is in the reciprocal axes of the conventional cell. Valleys with a barrier of under 15 meV between them count as one.", "The highest power factor is sought among the dopings of 10¹⁷ to 10²¹ per cm³ that give the coefficient the carriers' own sign, and leave the Fermi level within 0.5 eV of the gap. At 300, 600 and 900 K it is still rising at one of those limits."], "on_the_method": {"known_error": "In our only tests with gaps over 1 eV in r²SCAN, on three oxides and TiCoSb, whose gaps reach 2.2 eV, it fell short of all 14 measured coefficients, typically by a third."}}, "run_times": {"this_property": ["r²SCAN+SOC single point with band energies, 3 runs (8 atoms, 75 k-points): from 12 s (bands at 27 k-points) to 17 s (bands at 98 k-points) on 16 vCPUs (AMD EPYC), summing to 44 s.", "BoltzTraP2, band interpolation and Boltzmann transport (8 atoms, 10 bands, 131 irreducible k-points): 7 s on 4 vCPUs (AMD EPYC).", "BoltzTraP2, band interpolation and search for valleys (8 atoms, 10 bands, 131 irreducible k-points): 3 s on 4 vCPUs (AMD EPYC).", "Together these used 12 vCPU-minutes."]}}